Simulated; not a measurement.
{"material": "amorphous Zr₅₃Hf₄₀La₇ oxynitride with 50% N", "nominal_atomic_percent": {"Hf": 15.55, "La": 2.72, "N": 30.56, "O": 30.56, "Zr": 20.61}, "how_its_cells_were_made": "The learned potential PET-MAD-S 1.6 cooled 6 melts of about 100 atoms (starting temperature 4500 K) at 98 to 99 K/ps, with its pressure corrected to DFT's, to 45% of their starting temperature, and then to 300 K in a few ps. VASP, in r²SCAN+rVV10 without spin, then relaxed each glass's atoms and volume at 0 K. Springs kept the hot anions from pairing. So fast a quench leaves more disorder than a real glass has, and the composition may really crystallise or unmix.", "cell": "Number 2 of 6. One cell's values scatter about the glass's.", "atoms_in_the_cell": {"Hf": 15, "La": 3, "N": 31, "O": 30, "Zr": 21}, "structure": {"method": "A learned potential's quench, last relaxed in r²SCAN+rVV10 by our DFT code.", "cubic_cell_side_angstrom": 11.049, "positions_angstrom": {"Hf": [[4.18, 6.49, 4.26], [9.3, 3.06, 8.12], [5.53, 7.69, 1.45], [9.4, 7.77, 6.99], [2.13, 9.08, 4.01], [3.39, 2.92, 10.74], [6.97, 8.77, 9.6], [1.7, 7.34, 6.84], [8.87, 3.6, 4.51], [0.65, 7.02, 1.08], [3.54, 4.78, 7.66], [8.5, 8.95, 1.37], [0.35, 6.15, 4.02], [8.14, 1.01, 10.04], [7.67, 6.48, 4.16]], "La": [[7.34, 10.98, 6.79], [5.84, 3.99, 1.86], [10.04, 3.67, 1.19]], "N": [[6.15, 0.02, 9.3], [4.76, 8.84, 10.59], [4.08, 8.26, 2.96], [0.44, 8.06, 3.03], [7.3, 7.62, 0.33], [9.4, 5.35, 3.74], [9.88, 2.99, 6.16], [0.99, 5.3, 2.19], [6.34, 9.88, 2.0], [9.36, 10.68, 2.48], [1.46, 5.22, 7.49], [0.51, 10.53, 4.43], [6.09, 8.94, 7.68], [7.53, 2.1, 8.32], [8.76, 7.9, 8.92], [3.55, 2.99, 1.73], [2.31, 7.08, 4.87], [4.66, 5.63, 6.13], [3.46, 7.44, 8.06], [10.42, 0.15, 8.55], [10.08, 8.07, 0.37], [3.79, 0.52, 0.52], [3.05, 4.83, 9.79], [9.35, 9.59, 6.12], [8.33, 8.12, 3.3], [5.88, 6.22, 9.07], [3.18, 1.83, 9.02], [8.41, 10.07, 10.52], [10.78, 5.59, 10.73], [0.4, 2.32, 2.48], [3.16, 3.16, 6.38]], "O": [[1.39, 1.13, 6.84], [5.42, 3.07, 10.41], [7.04, 10.85, 4.52], [9.51, 2.43, 10.26], [4.25, 11.04, 7.28], [1.11, 4.37, 4.71], [0.33, 2.96, 8.42], [2.21, 10.44, 2.29], [5.65, 1.77, 3.02], [7.68, 4.75, 0.16], [1.29, 2.84, 10.73], [4.69, 6.03, 0.76], [0.64, 10.86, 0.13], [0.2, 8.53, 7.92], [7.14, 1.25, 0.72], [8.41, 2.56, 2.87], [3.93, 10.66, 4.39], [10.82, 6.94, 5.87], [7.85, 6.69, 6.23], [5.42, 3.73, 7.77], [2.32, 10.26, 9.32], [8.62, 4.86, 8.66], [6.12, 6.22, 2.88], [2.64, 1.86, 4.08], [5.42, 1.71, 6.1], [7.01, 4.25, 4.77], [5.76, 7.76, 5.02], [2.07, 9.38, 6.22], [4.17, 4.5, 3.79], [2.21, 7.77, 0.08]], "Zr": [[5.13, 3.64, 5.46], [9.87, 9.3, 4.06], [1.96, 3.62, 2.95], [5.61, 10.86, 0.23], [5.53, 9.48, 3.95], [6.69, 4.35, 9.38], [1.01, 4.58, 9.51], [5.11, 1.69, 8.32], [3.93, 6.71, 10.08], [0.27, 10.41, 6.68], [1.16, 1.16, 9.35], [1.0, 3.35, 6.43], [2.54, 9.88, 0.27], [7.52, 0.71, 2.74], [0.32, 0.36, 2.4], [3.22, 1.06, 5.88], [4.1, 9.42, 8.41], [5.95, 6.98, 7.11], [10.24, 9.43, 9.73], [8.86, 6.41, 10.41], [3.8, 1.11, 2.58]]}}, "density": {"method": "The volume that VASP's r²SCAN+rVV10 gave after the learned potential's quench.", "known_error": "It was 4% from the measured density (root mean square) in 45 oxide glasses and dense films.", "g_per_cm3": 7.29}, "thermal_conductivity": {"method": "Calculated by the harmonic theory of Allen and Feldman, in r²SCAN+rVV10 without spin, by our plane-wave PAW DFT code. That relaxed the cell's atoms again at its volume, to 0.003 eV/Å, and found its force constants by perturbation theory, at 500 eV and Γ. They were interpolated to 4×4×4 wavevectors, with the long-ranged forces of the Born charges. A mode's diffusivity sums its couplings to the others by the heat flux, and we gave that sum's delta function a Gaussian's standard deviation of 1.1 meV, which is four spacings of the lower half of the modes. The modes have Bose–Einstein statistics, and the structure is frozen at every temperature. Anharmonicity, the long free paths of sound waves, any electrons' heat and a film's interfaces are left out.", "known_error": "It usually reads low, and it failed its check on films. For about 55 bulk oxide glasses at room temperature, it gave a median 0.8 of the measured value, and 0.65 to 1.1 for eight in ten. About a quarter of those were measured as diffusivities, which we multiplied by our own heat capacities. For 19 oxide and nitride films the median was 0.8 too, but that range was 0.5 to 1.6, and it predicted the changes between one laboratory's films no better than assuming none. In–Zn and In–Ga–Zn oxides read 0.45 to 0.75, and no oxide of Hf or Zr could be checked. Other temperatures are nearly unchecked, and the cold values can be much lower still, as Si₃N₄'s was at 100 K.", "at_300_k_w_per_m_k": 0.834, "along_x_y_and_z_at_300_k_w_per_m_k": [0.836, 0.815, 0.85], "by_temperature_w_per_m_k": {"100 K": 0.419, "150 K": 0.574, "200 K": 0.69, "250 K": 0.774, "300 K": 0.834, "400 K": 0.908, "500 K": 0.95, "600 K": 0.974}}, "dielectric_response": {"method": "Perturbation theory in r²SCAN+rVV10 by our DFT code, on a shifted 2×2×2 mesh, with the ions' part from the harmonic modes at Γ. One soft mode can dominate that part in a cell.", "known_error": "These weren't themselves checked against measurements. In 356 oxide cells both constants were a median 2% above those of a method in VASP, whose static constant erred by about 25% against measured oxides. That one was 1.6 to 1.8 times too high for five of nine films with much La or Zr, and only 0.4 to 0.6 of the four highest measured constants, those of Nb₂O₅, SrTa₂O₆, LaLuO₃ and a bismuth borate.", "electronic_dielectric_constant": 6.31, "static_dielectric_constant": 32.5, "mean_born_charges_e": {"Hf": 4.73, "La": 4.48, "N": -3.46, "O": -2.79, "Zr": 5.08}}, "run_times": ["r²SCAN+rVV10 relaxation, perturbation theory with a field and Allen–Feldman sums in our DFT code (100 atoms): 734 s on 16 vCPUs (AMD EPYC)."]}